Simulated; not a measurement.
{"formula": "Ba6Ge25", "space_group": "P4_132", "property": "a calculation that gave no result", "of": "relaxed structure and ground state", "method": {"name": "rev-vdW-DF2", "program": "VASP 6.6.1", "in_general": "The crystal is relaxed with density functional theory in VASP, a plane-wave PAW code, using rev-vdW-DF2, a nonlocal van der Waals functional, with spin. DFT starts from a learned potential's guess (PET-MAD or PET-OMat) where that lies near the starting structure, and from the starting structure too where the guess goes far. A few collinear magnetic orders are tried wherever a moment survives, and the relaxation keeps the starting symmetry unless such an order lowers it. All this is at 0 K, for perfectly ordered crystals, without zero-point energy, spin–orbit coupling or a Hubbard U. VASP gives the energies, forces and stresses, and our own optimiser moves the atoms and the cell, with the stress corrected for the finite cutoff."}, "notes": ["Its times may leave out other runs that it had begun."], "structure": {"relaxed_in": null, "starting_structure": "a measured one from the Crystallography Open Database", "before_relaxation": {"space_group": "P4_132", "cell": {"a": 14.556}, "sites": [["Ba", "4a", 0.375, 0.375, 0.375], ["Ba", "8c", 0.0607, 0.0607, 0.0607], ["Ba", "12d", 0.125, 0.1887, 0.4387], ["Ge", "8c", 0.2182, 0.2182, 0.2182], ["Ge", "8c", 0.8249, 0.8249, 0.8249], ["Ge", "12d", 0.125, 0.8309, 0.0809], ["Ge", "24e", 0.0001, 0.2962, 0.0429], ["Ge", "24e", 0.0101, 0.3767, 0.3147], ["Ge", "24e", 0.0834, 0.5847, 0.6468]]}}, "notes_on_the_results": {"notes": ["It was stopped before it finished."]}, "run_times": {"this_calculation": ["The learned potential PET-MAD, first guess at the structure, which DFT may not use (124 atoms): 21 s on 4 vCPUs (AMD EPYC).", "VASP, rev-vdW-DF2 single point (124 atoms, 4 k-points, spin-polarised, light settings): 1.8 h on 32 vCPUs (AMD EPYC).", "The learned potential PET-OMat, finite-difference Hessian to precondition DFT's relaxation (124 atoms): 22 s on 4 vCPUs (AMD EPYC).", "VASP, rev-vdW-DF2 relaxation, unfinished (124 atoms, 2×2×2 k-mesh): 10 h on 32 vCPUs (AMD EPYC).", "Together these used 377 vCPU-hours."]}}